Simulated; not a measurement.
{"formula": "Mg6ZrO8", "space_group": "Fm-3m", "property": "relaxed structure and formation energy", "method": {"name": "r²SCAN", "program": "dft", "known_error": "On oxides and halides in our tests, it missed measured formation enthalpies by 0.07 eV per atom and volumes by 1% on average. Its competing phases and elements may have used any of our builds. Put on one zero, their energies agreed within 0.13 meV per atom in nine of ten, but about one magnetic run in fifty ended in another state."}, "notes": ["A learned potential took the relaxation's first steps, and DFT finished it. No distortion of lower symmetry was looked for, except any that an order of spins or orbitals brings, so the crystal may be unstable against one.", "The hull is built from a list of measured and predicted phases of these elements, in the same method. Most of those were relaxed by a learned potential and then loosely by DFT, which in a few left the potential's cell as it was.", "In our tests the cohesive energies of 22 transition metals missed by 0.4 eV per atom on average, and a compound carries its elements' errors in proportion.", "A label such as O1 counts that element's sites, in the structure's order.", "The formation energy is relative to hcp Mg, ω-Zr (lower in r²SCAN than its usual form) and O₂ molecules.", "Our list of phases has no other structure of this formula, so none was compared.", "The gap in r²SCAN is typically 20 to 30% too narrow, by our tests."], "structure": {"cell": {"a": 8.577}, "sites": [["Mg", "24d", 0, 0.25, 0.25], ["Zr", "4a", 0, 0, 0], ["O", "8c", 0.25, 0.25, 0.25], ["O", "24e", 0.2404, 0, 0]], "relaxed_in": "r²SCAN", "before_relaxation": {"source": "a guess, made by putting other elements into a structure that a learned potential had relaxed, and scaling its cell", "space_group": "Fm-3m", "cell": {"a": 8.872}, "sites": [["Mg", "24d", 0, 0.25, 0.25], ["Zr", "4a", 0, 0, 0], ["O", "8c", 0.25, 0.25, 0.25], ["O", "24e", 0.2315, 0, 0]]}}, "values": {"formation_energy_eV_per_atom": -2.988, "energy_above_hull_meV_per_atom": 139, "cohesive_energy_eV_per_atom": 5.57, "band_gap_eV": 5.31, "gap_is_direct": false, "least_direct_gap_eV": 5.39, "density_g_per_cm3": 3.84, "volume_Å3_per_atom": 10.52, "magnetic_order": "none", "dimensions_of_bonding": 3, "is_polar": false, "nearest_neighbours_Å": {"Zr–O": 2.06, "Mg–O": 2.14}, "neighbours": {"Mg": "6 O (2 at 2.14 and 4 at 2.15 Å) [MgO₆ octahedron, angles 86 to 94°]", "Zr": "6 O at 2.06 Å [ZrO₆ octahedron]", "O1": "6 Mg at 2.14 Å", "O2": "1 Zr at 2.06 Å and 4 Mg at 2.15 Å"}, "shortest_distances_of_other_pairs_Å": {"Mg–Mg": 3.03, "Mg–Zr": 3.03}, "lowest_mixture_of_other_formulas": [{"formula": "MgO", "space_group": "Fm-3m", "share_of_atoms": 0.8, "formation_energy_eV_per_atom": -2.973, "structure_is_from": "the Materials Project"}, {"formula": "ZrO2", "space_group": "P2_1/c", "share_of_atoms": 0.2, "formation_energy_eV_per_atom": -3.742, "structure_is_from": "the Materials Project"}], "energy_above_that_mixture_meV_per_atom": 139}, "notes_on_the_results": {"notes": ["Through its 6 O, Mg shares edges with 8 Mg and 2 Zr, and corners with 6 Mg (Mg–O–Mg 176 to 180°). Through its 6 O, Zr shares edges with 12 Mg.", "No moments survive from a start with parallel spins.", "The band gap is indirect, from a point near k = (0.39, 0.39, 0.03) to Γ. The least direct gap lies at Γ. Here k is in the reciprocal axes of the conventional cell."]}, "run_times": {"relaxation_and_ground_state": ["The learned potential PET-MAD, first guess at the structure, which DFT may not use (15 atoms): 13 s on 4 vCPUs (AMD EPYC).", "r²SCAN single point, 2 runs (15 atoms): 7 s (6×6×6 k-mesh) and 9 s (4×4×4 k-mesh, spin-polarised) on 4 vCPUs (AMD EPYC).", "r²SCAN relaxation (15 atoms, 4×4×4 k-mesh, 4 steps): 8 s on 4 vCPUs (AMD EPYC).", "r²SCAN single point with band energies, 3 runs (15 atoms, 4×4×4 k-mesh): from 6 s (bands at 13 k-points) to 7 s (bands at 33 k-points) on 4 vCPUs (AMD EPYC), summing to 19 s.", "Together these used 3.7 vCPU-minutes."]}}